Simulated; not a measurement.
{"material": "amorphous SiO₂/largely crystalline HfO₂ with an oxide layer of 75% Pr and 25% P", "family": "dipole layers between amorphous silica and largely crystalline hafnia", "design": {"dopant": "Pr", "codopant": "P", "share": 25}, "added_cations_1e14_per_cm2": {"P": 1.81, "Pr": 5.44}, "method": "Learned potentials made this structure. NEP89 quenched the two films, and PET-MAD relaxed them, and then, with every mass set to 25 u, melted the middle of the stack at 5000 K, held it at 3200 K for 4.5 ps, cooled it to 1400 K in 9 ps and then to 100 K, and relaxed it. r²SCAN in our DFT code at 500 eV (PAW, Γ point, dipole correction) then relaxed it for up to 12 steps, towards 0.12 eV/Å. Atoms tagged 0 stayed where the potentials put them, and those tagged 2 moved as one body. The undoped stacks' and crystalline oxides' values were calculated beforehand in our DFT code, with the same PAW files. A threshold shift is the vacuum step of a blank, which is the same stack with a layer of HfO₂, less this stack's. The learned potential is poor for open 4f shells, so it melted La in place of Pr, and only the DFT relaxation tells the two apart. There Pr is trivalent, with its 4f electrons held in the core, so their levels are left out of the gap. In trials with P alone, no chain of bonds joined the silica to the hafnia in 3 of 16 cells. The shift of such a cell is that of two separate faces with the oxide between them, and not of a bonded gate stack.", "check_against_measurements": "This method missed its check: for six elements, differences between mean shifts were 0.32 V off, where 0.25 was allowed and predicting no change gives 0.44. That supports a large change's direction, and not its size. The other quantities are unchecked. No measured shift was compared for P. No measured shift was compared for Pr.", "limits": "There is no silicon channel, gate metal or fixed charge, and the layer was put at the interface by hand. The potentials have no explicit long-range electrostatics. PET-MAD's energies favour large dipoles more than r²SCAN's do, so it probably exaggerates differences between layers. The slab's free faces can set its gap. The melt's height is fixed by an assumed volume for each oxide, which the added thickness mostly repeats.", "note": "This is one small glass. Its step scatters from glass to glass by 0.6 to 1.2 V, depending on the layer, so only the mean of many is a prediction. A state's shares are as our DFT code divides it among the atoms, and another division would give other shares.", "caution": "Some of these results are doubtful; see the notes after them.", "zero_of_the_shifts": "The blank only adds HfO₂ to HfO₂, which should shift nothing, yet its vacuum step lies 0.26 ± 0.05 V from that of the stack with no layer, for an unknown cause. So the zero of these shifts is unsure by about that much, and those from the blank were mostly more negative than the measured ones.", "threshold_shift_of_all_cells_V": {"mean": -0.484, "standard_error": 0.085, "cells": 127, "mean_from_the_stack_with_no_layer": -0.223}, "r2SCAN": {"vacuum_step_hafnia_less_silica_eV": -1.129, "slab_gap_eV": 3.196, "highest_filled_state_shares": {"O": 0.93, "Si": 0.02, "Hf": 0.01, "Pr": 0.04, "P": 0.0}, "lowest_empty_state_shares": {"O": 0.43, "Si": 0.0, "Hf": 0.57, "Pr": 0.01, "P": 0.0}, "threshold_shift_V": -0.236, "largest_force_left_eV_per_angstrom": 0.168, "dopants": {"P": {"effective_coordination_number": 3.95, "oxygen_bond_angstrom": 1.539, "share_of_its_oxygens_on_Si": 0.25, "share_of_its_oxygens_on_Hf": 0.25}, "Pr": {"effective_coordination_number": 4.95, "oxygen_bond_angstrom": 2.382, "share_of_its_oxygens_on_Si": 0.41, "share_of_its_oxygens_on_Hf": 0.52}}, "Si_O_Si_bridges": 43, "oxygens_on_one_Si": 10, "O_O_bonds": 0}, "structure_from_the_learned_potentials": {"cell_angstrom": [10.5, 10.5, 30.0], "elements": "O O O O O Si Si O Si Si Si Si O O O O O O Si O O O Si O Si Si O Si Si O O O O O O Si O O O O Si O O O O Si Si Si O O O Si Si Si O O O O O O O Si O O O Si O O Si Si O O Hf O O O Hf Hf O O O O Hf O O Hf O O Hf O Hf O O O Hf O O O O O Hf Hf O O O O O O O Hf O O O O O O O Hf Hf Hf Hf O O O O O Hf O O Hf Hf O O Hf Hf O O Hf Hf O Hf Hf O O O O O O O Pr Pr O P O O O Pr O Pr P O O O Pr O Pr", "tags": "0001110111010010110000111011001110100011000101001010110000100111100011111221121121211121112222111222211222222112111211222111222222121121121112211111111111111111111111", "positions_angstrom": [[0.65, 7.372, 8.86], [7.923, 1.244, 9.089], [8.606, 9.774, 6.076], [0.18, 9.437, 13.154], [0.602, 9.261, 10.686], [8.224, 6.623, 10.065], [7.054, 9.508, 6.518], [7.36, 6.336, 11.384], [8.013, 2.869, 9.473], [5.613, 3.696, 11.368], [3.577, 5.791, 7.451], [0.887, 9.903, 14.615], [9.646, 9.429, 8.383], [1.666, 3.479, 5.524], [8.857, 8.093, 10.276], [0.365, 2.667, 7.622], [9.353, 4.915, 12.498], [2.498, 8.27, 12.379], [6.63, 6.561, 7.254], [2.725, 1.775, 7.145], [2.504, 6.864, 6.851], [7.392, 6.573, 8.698], [1.573, 1.933, 13.407], [1.316, 1.656, 11.765], [5.824, 9.758, 14.28], [6.426, 0.661, 8.826], [5.846, 0.369, 10.298], [10.439, 5.506, 11.405], [10.016, 9.482, 6.815], [9.395, 3.806, 5.751], [9.114, 2.85, 10.616], [9.519, 5.62, 10.05], [5.262, 10.387, 12.861], [0.58, 0.2, 6.632], [5.492, 0.358, 15.568], [1.262, 1.297, 7.635], [8.175, 3.65, 8.064], [7.003, 2.709, 5.825], [6.542, 3.406, 10.052], [4.254, 4.595, 11.009], [0.353, 3.848, 6.475], [1.536, 0.612, 9.064], [5.041, 6.431, 7.542], [1.99, 0.561, 14.157], [3.737, 4.37, 6.705], [0.96, 8.458, 12.075], [5.783, 1.675, 6.134], [3.136, 2.977, 6.14], [6.579, 4.269, 12.547], [4.432, 2.27, 5.407], [0.098, 2.342, 13.87], [7.929, 3.869, 6.477], [2.802, 4.485, 10.217], [2.209, 1.404, 10.378], [6.676, 9.743, 8.091], [6.801, 7.912, 6.349], [5.627, 1.62, 7.768], [6.175, 0.134, 5.692], [2.929, 3.259, 16.25], [0.434, 5.36, 7.092], [0.163, 8.031, 6.399], [10.234, 8.524, 9.547], [2.639, 2.89, 9.859], [3.403, 0.488, 10.947], [1.59, 8.627, 15.247], [0.928, 6.899, 7.305], [2.892, 5.455, 8.882], [7.207, 5.324, 6.367], [4.888, 0.731, 11.555], [7.768, 5.414, 12.687], [1.426, 4.857, 11.075], [7.386, 9.471, 14.266], [10.196, 2.538, 18.943], [1.521, 10.477, 22.58], [10.265, 8.082, 24.59], [1.678, 8.859, 18.899], [3.294, 7.572, 19.364], [3.268, 1.393, 23.064], [8.762, 4.022, 15.682], [10.267, 9.311, 20.629], [6.769, 0.023, 24.535], [6.585, 1.01, 20.841], [10.266, 6.642, 23.067], [10.132, 7.2, 17.123], [5.245, 3.512, 18.912], [8.52, 5.003, 20.498], [5.016, 7.756, 22.777], [3.339, 8.914, 20.907], [1.684, 10.111, 20.458], [8.388, 3.718, 18.788], [5.017, 9.23, 24.165], [8.528, 5.228, 22.581], [3.267, 0.024, 24.537], [8.514, 7.754, 22.779], [9.145, 2.035, 15.363], [3.475, 0.943, 20.623], [4.909, 8.816, 18.87], [6.763, 8.082, 24.593], [5.017, 2.508, 22.773], [6.769, 5.272, 24.536], [5.018, 3.979, 24.164], [1.483, 4.969, 20.419], [1.583, 6.384, 18.937], [10.27, 5.273, 24.54], [3.268, 5.274, 24.538], [3.268, 8.084, 24.591], [8.528, 10.476, 22.581], [1.52, 5.226, 22.581], [10.27, 0.022, 24.538], [10.307, 7.637, 19.074], [4.914, 6.254, 18.943], [8.518, 2.505, 22.778], [3.261, 6.318, 20.961], [6.903, 7.14, 17.05], [2.706, 3.09, 13.721], [1.517, 7.755, 22.78], [10.371, 2.469, 16.997], [6.697, 7.468, 19.031], [3.266, 6.644, 23.066], [6.765, 6.643, 23.067], [1.518, 9.229, 24.166], [6.701, 6.283, 20.865], [3.194, 3.849, 20.478], [4.298, 4.82, 14.742], [5.022, 10.48, 22.58], [10.269, 2.832, 24.588], [8.518, 9.228, 24.166], [6.766, 2.834, 24.59], [1.52, 2.505, 22.777], [1.52, 3.978, 24.165], [8.39, 10.023, 20.407], [3.27, 2.833, 24.59], [8.488, 8.912, 18.686], [5.004, 4.879, 20.459], [6.767, 1.395, 23.065], [10.332, 6.411, 20.901], [7.788, 0.809, 16.546], [8.521, 3.978, 24.165], [5.015, 10.065, 20.488], [6.748, 8.915, 20.647], [6.9, 2.452, 19.367], [10.269, 1.392, 23.064], [5.019, 5.229, 22.579], [1.117, 1.242, 19.512], [6.179, 2.703, 16.276], [5.031, 2.292, 11.915], [8.552, 6.416, 19.119], [0.266, 6.986, 12.007], [10.232, 3.784, 20.681], [8.482, 8.697, 16.121], [9.132, 1.108, 12.09], [4.954, 8.477, 14.659], [6.293, 1.225, 16.576], [1.868, 5.129, 14.943], [5.796, 1.002, 18.053], [1.266, 3.895, 18.63], [0.174, 4.964, 16.617], [7.576, 6.125, 14.099], [3.18, 2.463, 18.565], [2.997, 4.057, 14.967], [10.136, 0.034, 15.425], [6.828, 3.764, 20.881], [8.031, 1.749, 13.743], [3.173, 7.303, 14.271], [8.7, 1.224, 19.454], [6.647, 5.053, 15.859]]}, "structure_after_r2SCAN": {"cell_angstrom": [10.5, 10.5, 30.0], "elements": "O O O O O Si Si O Si Si Si Si O O O O O O Si O O O Si O Si Si O Si Si O O O O O O Si O O O O Si O O O O Si Si Si O O O Si Si Si O O O O O O O Si O O O Si O O Si Si O O Hf O O O Hf Hf O O O O Hf O O Hf O O Hf O Hf O O O Hf O O O O O Hf Hf O O O O O O O Hf O O O O O O O Hf Hf Hf Hf O O O O O Hf O O Hf Hf O O Hf Hf O O Hf Hf O Hf Hf O O O O O O O Pr Pr O P O O O Pr O Pr P O O O Pr O Pr", "tags": "0001110111010010110000111011001110100011000101001010110000100111100011111221121121211121112222111222211222222112111211222111222222121121121112211111111111111111111111", "positions_angstrom": [[0.65, 7.372, 8.86], [7.923, 1.244, 9.089], [8.606, 9.774, 6.076], [0.088, 9.338, 13.034], [0.549, 9.26, 10.637], [8.221, 6.582, 10.064], [7.054, 9.508, 6.518], [7.392, 6.261, 11.395], [8.064, 2.874, 9.478], [5.637, 3.645, 11.424], [3.577, 5.791, 7.451], [0.67, 9.659, 14.58], [9.646, 9.429, 8.383], [1.666, 3.479, 5.524], [8.828, 8.068, 10.259], [0.365, 2.667, 7.622], [9.389, 4.828, 12.455], [2.459, 8.196, 12.24], [6.63, 6.561, 7.254], [2.725, 1.775, 7.145], [2.504, 6.864, 6.851], [7.392, 6.573, 8.698], [1.342, 1.655, 13.33], [1.24, 1.403, 11.681], [5.617, 9.298, 13.96], [6.426, 0.661, 8.826], [5.901, 0.358, 10.3], [10.447, 5.444, 11.354], [10.016, 9.482, 6.815], [9.395, 3.806, 5.751], [9.247, 2.816, 10.52], [9.52, 5.589, 10.006], [5.029, 10.144, 12.7], [0.58, 0.2, 6.632], [5.137, -0.252, 15.3], [1.262, 1.297, 7.635], [8.175, 3.65, 8.064], [7.003, 2.709, 5.825], [6.628, 3.407, 10.143], [4.284, 4.534, 11.003], [0.353, 3.848, 6.475], [1.536, 0.612, 9.064], [5.041, 6.431, 7.542], [1.748, 0.392, 14.248], [3.737, 4.37, 6.705], [0.927, 8.404, 11.987], [5.783, 1.675, 6.134], [3.136, 2.977, 6.14], [6.555, 4.275, 12.65], [4.432, 2.27, 5.407], [-0.183, 1.996, 13.646], [7.929, 3.869, 6.477], [2.824, 4.469, 10.213], [2.205, 1.383, 10.35], [6.676, 9.743, 8.091], [6.801, 7.912, 6.349], [5.627, 1.62, 7.768], [6.175, 0.134, 5.692], [2.709, 2.998, 15.987], [0.434, 5.36, 7.092], [0.163, 8.031, 6.399], [10.201, 8.488, 9.523], [2.597, 2.888, 9.871], [3.45, 0.512, 10.81], [1.449, 8.386, 15.12], [0.928, 6.899, 7.305], [2.892, 5.455, 8.882], [7.207, 5.324, 6.367], [4.887, 0.682, 11.517], [7.836, 5.366, 12.7], [1.462, 4.862, 11.072], [7.183, 9.114, 13.926], [9.878, 1.968, 18.477], [1.186, 9.869, 22.1], [9.93, 7.475, 24.11], [1.352, 8.296, 18.431], [2.961, 7.005, 18.898], [2.933, 0.786, 22.583], [8.316, 3.475, 15.276], [9.938, 8.748, 20.145], [6.435, -0.584, 24.054], [6.265, 0.424, 20.388], [9.931, 6.034, 22.586], [9.843, 6.653, 16.672], [4.938, 2.978, 18.481], [8.204, 4.419, 20.019], [4.682, 7.149, 22.296], [3.017, 8.351, 20.421], [1.36, 9.551, 19.967], [8.06, 3.144, 18.331], [4.683, 8.622, 23.684], [8.194, 4.621, 22.1], [2.932, -0.583, 24.056], [8.179, 7.147, 22.298], [8.72, 1.495, 14.987], [3.129, 0.377, 20.166], [4.578, 8.248, 18.386], [6.429, 7.475, 24.112], [4.682, 1.9, 22.292], [6.434, 4.665, 24.055], [4.683, 3.372, 23.683], [1.146, 4.402, 19.945], [1.245, 5.828, 18.472], [9.935, 4.666, 24.06], [2.933, 4.667, 24.058], [2.933, 7.477, 24.11], [8.194, 9.869, 22.1], [1.185, 4.619, 22.1], [9.935, -0.585, 24.058], [9.987, 7.084, 18.614], [4.573, 5.69, 18.482], [8.183, 1.898, 22.298], [2.924, 5.743, 20.488], [6.528, 6.557, 16.633], [2.459, 2.847, 13.494], [1.182, 7.147, 22.299], [10.022, 2.01, 16.54], [6.362, 6.901, 18.598], [2.931, 6.037, 22.585], [6.43, 6.036, 22.586], [1.183, 8.622, 23.685], [6.377, 5.696, 20.386], [2.854, 3.282, 20.023], [4.028, 4.59, 14.458], [4.687, 9.873, 22.099], [9.935, 2.225, 24.107], [8.183, 8.621, 23.685], [6.431, 2.226, 24.109], [1.186, 1.898, 22.296], [1.185, 3.371, 23.685], [8.052, 9.445, 19.937], [2.935, 2.225, 24.109], [8.13, 8.334, 18.221], [4.67, 4.312, 19.989], [6.432, 0.788, 22.584], [9.994, 5.828, 20.431], [7.374, 0.396, 16.259], [8.186, 3.371, 23.684], [4.685, 9.513, 19.984], [6.394, 8.345, 20.194], [6.582, 1.898, 18.948], [9.934, 0.784, 22.583], [4.684, 4.622, 22.098], [0.825, 0.664, 18.965], [5.674, 2.178, 15.85], [5.077, 2.227, 11.958], [8.238, 5.833, 18.64], [0.214, 6.936, 11.954], [9.908, 3.191, 20.224], [8.157, 8.021, 15.677], [9.198, 0.813, 11.67], [4.854, 7.922, 14.214], [5.864, 0.73, 16.237], [1.605, 4.859, 14.704], [5.33, 0.498, 17.705], [0.914, 3.354, 18.173], [-0.203, 4.404, 16.191], [7.736, 6.049, 14.134], [2.851, 1.927, 18.151], [2.747, 3.804, 14.726], [9.804, -0.412, 15.314], [6.513, 3.181, 20.451], [7.827, 1.273, 13.241], [2.894, 6.998, 14.08], [8.399, 0.668, 19.061], [6.312, 4.564, 15.423]]}, "notes_on_the_results": {"known_limit": "Where our DFT code holds a lanthanide's 4f shell in the core, it uses pslibrary's PAW files with an added f projector. That projector was set by agreement with VASP, so a repeat in VASP isn't wholly independent. "}, "run_times": ["melt and quench of 2 cells with the learned potential PET-MAD, 64 runs (166 atoms): 2,110 to 5,185 s each on 4 vCPUs (AMD EPYC, Intel Xeon).", "r²SCAN relaxation in our DFT code, 127 runs (166 atoms): 153 to 1,042 s each on 16 vCPUs (AMD EPYC, Intel Xeon).", "HSE06 single point in our DFT code, 4 runs (166 atoms): 473 to 722 s each on 16 vCPUs (AMD EPYC)."]}